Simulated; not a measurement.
{"formula": "Na3Si17", "space_group": "Fd-3m", "property": "sound speeds, the Debye temperature, and rough estimates of the thermal conductivity", "method": {"name": "Christoffel's equation for sound, starting from the crystal as relaxed in BEEF-vdW", "program": "VASP 6.6.1", "run_in": "BEEF-vdW", "by_quantity": ["Debye temperature, longitudinal speed of sound, transverse speed of sound: BEEF-vdW, from the elastic constants"], "in_general": "The elastic constants, from strained cells in the ground state's own method, give the speeds and the Debye temperature. Cahill's model gives the conductivity of a glass, and Slack's formula a rough one for the crystal, with no scattering calculated and the anharmonicity guessed from Poisson's ratio. In our test on 51 measured crystals, with r²SCAN's elastic constants, Slack's was typically off by a factor of 2.6, either way. The ground state's own program gives the stresses. Our own scripts fit the elastic constants to them, and apply the published formulas."}, "values": {"longitudinal_sound_speed_of_a_polycrystal_in_km/s": 7.82, "shear_sound_speed_of_a_polycrystal_in_km/s": 4.55, "Debye_mean_of_the_sound_speeds_in_km/s": 5.05, "highest_sound_speed_in_any_direction_in_km/s": 7.83, "lowest_sound_speed_in_any_direction_in_km/s": 4.53, "acoustic_impedance_of_a_polycrystal_in_MRayl": 17.6, "Debye_temperature_from_the_elastic_constants_in_K": 553, "least_lattice_thermal_conductivity_at_300_K_by_Cahill's_model_in_W/(m_K)": 1.04, "lattice_thermal_conductivity_at_300_K_by_Slack's_formula_in_W/(m_K)": null}, "structure": {"origin_choice": 2, "cell": {"a": 14.766}, "sites": [["Na", "8a", 0.125, 0.125, 0.125], ["Na", "16d", 0.5, 0.5, 0.5], ["Si", "8b", 0.375, 0.375, 0.375], ["Si", "32e", 0.2822, 0.2822, 0.2822], ["Si", "96g", 0.0674, 0.0674, 0.8711]], "relaxed_in": "BEEF-vdW", "starting_structure": "a measured one from the Crystallography Open Database"}, "notes_on_the_results": {"notes": ["Sound, from the elastic constants by VASP's BEEF-vdW: in a polycrystal 7.82 km/s lengthwise and 4.55 in shear, from a bulk modulus of 75.5 GPa, a shear modulus of 46.7 GPa and a density of 2.25 g/cm³. Its acoustic impedance is 17.6 MRayl.", "The three waves' speeds in km/s are 7.81, 4.56 and 4.56 along a. Over all directions they range from 4.53 to 7.83.", "Debye temperature: 553 K, from a mean speed of 5.05 km/s, which is over the single crystal's directions and weights the slowest waves most.", "Cahill's model gives 1.04 W/(m K) at 300 K for the conductivity that its lattice would have as a glass, which is roughly the least that it could have.", "In BEEF-vdW it is a metal, whose electrons carry and scatter heat, so Slack's estimate is left out."]}, "run_times": {"this_calculation": ["The learned potential PET-OMat, finite-difference Hessian to precondition DFT's relaxation, 2 runs (40 atoms): 16 s each on 4 vCPUs (AMD EPYC).", "VASP, BEEF-vdW relaxation in a fixed cell for the elastic constants, 2 runs (40 atoms, 6×6×6 k-mesh): 34 min (5 steps) and 37 min (4 steps) on 32 vCPUs (AMD EPYC).", "Together these used 38 vCPU-hours."]}}